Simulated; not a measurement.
{"formula": "Y3Ga5O12", "space_group": "Ia-3d", "property": "point defect", "of": {"defect": "Mg on Y's site"}, "method": {"name": "r²SCAN supercell at one k-point, searched from several starting structures in PBEsol, corrected for its size, and set against HSE06's band edges", "program": "VASP 6.6.1, with our DFT code for the band edges and the permittivity, and pydefect 0.10.1 for the correction", "known_error": "Twenty-four acceptors' levels were 0.26 eV from measured ones on average, and mostly too deep, and localised holes were up to 0.8 eV too deep; formation energies were 0.5 eV off for Schottky and Frenkel pairs, nearly all in halides, and a like calculation of neutral oxygen vacancies was 0.8 eV off."}, "notes": ["Charges from +1 to −1 were calculated, in a supercell of 80 atoms whose images lie 10.6 Å apart. There, at one mean-value k-point, away from Γ, VASP relaxed seven defect structures with PBEsol, and then, with r²SCAN, the best at each charge that the defect held. A relaxation stops, often at its first step in the second functional, once it is predicted to gain under 4 meV more in the first or 8 meV in the second, and that gain is counted. One that runs out of steps may have up to 50 meV left. The size correction (after Kumagai and Oba) uses a static permittivity of 12.5.", "The remaining notes are on the crystal's structure and ground state.", "The gap in r²SCAN is typically 20 to 30% too narrow, by our tests."], "caution": "Some of these results are doubtful; see the notes after them.", "values": {"host_band_gap_eV": 5.35, "stable_charges": [0, -1], "further_charges_may_be_stable": true, "transition_levels": [{"charges": "0/-1", "above_valence_band_eV": 1.45, "below_conduction_band_eV": 3.9, "kind": "hole localised at the defect"}], "formation_energy_with_fermi_level_at_valence_band_top_eV": {"+1": 3.0, "0": 2.54, "-1": 3.99}, "formation_energy_with_fermi_level_in_mid_gap_eV": 1.31, "growth_for_these_energies": {"favours_the_defect": "most", "chemical_potentials_from_elements_at_0_K_eV": {"Mg": -4.85, "Y": -8.15}, "in_equilibrium_with": ["O₂ gas at 1000 K and 1 bar", "solid MgO from the Materials Project", "solid MgGa₂O₄ from OQMD"]}, "unpaired_electrons": {"0": 1, "-1": 0}, "capture_of_a_carrier": {"charge_before": 0, "captures": "electron", "zero_phonon_line_eV": 3.89, "relaxation_energy_eV": 1.24, "mean_phonon_energy_meV": 50, "huang_rhys_factor": 24.7, "classical_barrier_to_nonradiative_capture_eV": 1.42, "emission_peak_if_radiative_eV": 2.65, "emission_width_at_300_K_eV": 0.68}}, "structure": {"cell": {"a": 12.282}, "sites": [["Y", "24c", 0.125, 0, 0.25], ["Ga", "16a", 0, 0, 0], ["Ga", "24d", 0.375, 0, 0.25], ["O", "96h", 0.0276, 0.0552, 0.6499]], "relaxed_in": "r²SCAN", "starting_structure": "a measured one from the Crystallography Open Database"}, "ground_state": {"method": "r²SCAN", "program": "our DFT code", "energy_above_hull_meV_per_atom": 0, "magnetic_order": "none"}, "notes_on_the_results": {"notes": ["Aligned by the mean electrostatic potential, HSE06's valence-band top lies 0.77 eV below r²SCAN's, and its conduction-band bottom 0.32 eV above r²SCAN's, whose gap is 4.25 eV with the supercell's settings. Unless it is said below, a deep level stays put while those edges move, so its depth changes by that edge's shift.", "At the level (0/−1) the hole is localised on a single O (one with 2 Ga, 1 Mg and 1 Y neighbours). Its energy is taken from the orbital that it empties, in the distorted cell with that orbital filled, since r²SCAN would spread it out, and moves with the valence-band top from r²SCAN to HSE06. It isn't known whether the defect can turn positive, since no starting structure put a second hole into the first one's distortion.", "At a charge of −1, it has 8 O at 2.27 to 2.48 Å, where Y had 8 O at 2.34 to 2.44 Å. At a charge of 0 the defect has the localised hole. 72% of its orbital is on one O, with 10% on another O nearby. The first O's 2 bonds to Ga, of 1.84 to 1.98 Å, lengthen by between 0.05 and 0.10 Å, its bond to Mg, of 2.27 Å, lengthens by 0.63 Å, and its bond to Y, of 2.40 Å, lengthens by 0.05 Å. The O moves 0.39 Å relative to those neighbours.", "At a charge of +1 it or the atoms near it can rearrange, but the best such structure that was found misses being stable by 0.47 eV where it comes nearest: it has 8 O at 2.06 to 2.61 Å, where Y had 8 O at 2.34 to 2.44 Å, and lies 0.3 Å off the site.", "At a charge of 0 the defect can capture an electron from the conduction-band bottom, which frees 3.89 eV. The atoms then move, by 3.5 amu^½ Å in mass-weighted distance, and give 1.24 eV to phonons, so the emission peaks at 2.65 eV. Of that relaxation, 0.34 eV is the correction for the cell's size, mostly for the ions' polarisation beyond it. The motion and its forces are only those within the cell. By the forces that set off that motion, the phonons' mean energy is 50 meV, and so the Huang–Rhys factor is 25. That makes the band 0.59 eV wide at half its height in the cold, and 0.68 eV at 300 K. The two states' parabolas cross 1.4 eV up, which is the classical barrier to capture without light. Any error in HSE06's gap passes into these energies. Stiff modes rule the phonons' mean energy, so the Huang–Rhys factor is a lower bound. In our tests in GaN, this method's emission peaks were 0.15 to 0.9 eV too low.", "By this method a hole also traps itself in the perfect crystal, by 0.60 eV, so no more than the rest of its depth binds it to the defect.", "O₂ is taken as no richer than at 1000 K and 1 bar, and all else is at 0 K. With the Fermi level less than 1.36 eV below the conduction-band bottom its energy is below zero, so it would form until it had pushed the Fermi level back.", "Only the nearest neighbours are listed, so longer bonds may be left out. HSE06 often makes so wide a gap too narrow, by a few tenths of an eV or, in the widest, by over 2 eV, so levels may lie further from one edge or both than is given, and one just inside the true gap may be missed. The edges' error also passes into the formation energies of charged states, and of those with a shallow or localised carrier."]}, "run_times": {"this_property": ["Our DFT code, r²SCAN single point (80 atoms, 3×3×3 k-mesh): 10 s on 16 vCPUs (AMD EPYC).", "Our DFT code, HSE06 single point (80 atoms, 2×2×2 k-mesh): 2.6 min on 32 vCPUs (AMD EPYC).", "Our DFT code, r²SCAN single point with band energies (80 atoms, 3×3×3 k-mesh, bands at 4 k-points): 16 s on 16 vCPUs (AMD EPYC).", "Our DFT code, r²SCAN DFPT Γ-point phonons, permittivity and Born charges with their ground state (80 atoms, 3×3×3 k-mesh, further k-points of its own for the field's response): 7.0 min on 16 vCPUs (AMD EPYC).", "pydefect, finite-size charge corrections, 13 runs: 2 to 3 s each on 4 vCPUs (AMD EPYC), summing to 29 s.", "Its runs, timed or not, include those on the perfect crystal, and any on an element, but not those behind its hull of competing phases."]}}